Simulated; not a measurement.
{"formula": "Bi2Ge3Te6", "space_group": "R3m", "property": "surface energy and work function", "of": {"face": "(0 1 -1 8)", "terminations": ["Ge, with Te at 0.41 Å, Te at 0.54 Å, Ge at 0.95 Å, Te at 1.16 Å and Ge at 1.69 Å beneath it as cut", "Te, with Bi at 0.37 Å, Te at 0.60 Å, Bi at 0.85 Å, Te at 1.21 Å, Ge at 1.44 Å and Te at 1.97 Å beneath it as cut"]}, "method": {"name": "r²SCAN+rVV10 on a slab", "program": "dft", "known_error": "In our r²SCAN tests, work functions were 0.2 eV too low on average and up to 0.7 (37 faces of 16 crystals), and five elements' mean surface energies within 21% of measurement; compounds' are untested."}, "notes": ["The surface stress is rough: in our test on one face of a metal, it went from 0.8 to 1.9 N/m with the mesh and the thickness.", "Layers, chains or molecules can stay where the learned potential left them, with forces under the limit, so the outer atoms' moves are unsure.", "The cut breaks 7.0 Ge–Te (2.81 to 3.29 Å) and 4.0 Bi–Te (3.04 to 3.25 Å) bonds per nm², for the two new faces together.", "The slab's two sides differ, so its energy and stress are their means, and any pair of numbers is in the order of the terminations.", "The slab is bare and stoichiometric. A learned potential (PET-OMat) chose its cut and starting positions, from which r²SCAN+rVV10 relaxed it, with its middle held. A reconstruction may have been missed, and no other thickness was tried.", "The values leave out spin–orbit coupling.", "The remaining notes are on the crystal's structure and ground state.", "A real form can lie above another if it is made at high pressure or temperature. DFT can also misrank two forms, as r²SCAN puts rutile above anatase, and hcp Co above bcc."], "caution": "The crystal's structure or ground state is in some doubt; see the notes after the results.", "structure": {"cell": {"a": 4.242, "c": 64.659}, "sites": [["Bi", "3a", 0, 0, 0], ["Bi", "3a", 0, 0, 0.2679], ["Ge", "3a", 0, 0, 0.4504], ["Ge", "3a", 0, 0, 0.5398], ["Ge", "3a", 0, 0, 0.7281], ["Te", "3a", 0, 0, 0.0831], ["Te", "3a", 0, 0, 0.185], ["Te", "3a", 0, 0, 0.3615], ["Te", "3a", 0, 0, 0.6343], ["Te", "3a", 0, 0, 0.8051], ["Te", "3a", 0, 0, 0.9067]], "relaxed_in": "r²SCAN+rVV10", "starting_structure": "a calculated one from the Materials Project", "slab": {"atoms": 44, "thickness_A": 13.4, "surface_cell": {"a": 4.24, "b": 23.67, "gamma": 90.0}}}, "values": {"mean_surface_energy_J_per_m2": 0.42, "work_function_eV": [4.7, 4.39], "mean_tensile_surface_stress_averaged_over_directions_N_per_m": 0.4, "outer_atoms_move_out_from_slab_middle_A": [{"Ge": -0.48}, {"Te": 0.06}]}, "ground_state": {"method": "r²SCAN+rVV10", "program": "dft", "energy_above_hull_meV_per_atom": 58, "magnetic_order": "none"}, "notes_on_the_results": {"notes": ["Another cut of this face gives 0.42 J/m², as the mean of its two sides.", "The remaining notes are on the crystal's structure and ground state.", "Another structure of this formula, one built by analogy with a form of Ge₃As₂Te₆, in space group R-3m, lies 15 meV per atom below the crystal.", "The ground state's bands, in r²SCAN+rVV10, touch or overlap only slightly, and that functional can close a real gap."]}, "run_times": {"this_property": ["The learned potential PET-OMat, first guess at the structure, which DFT may not use (11 atoms): 10 s on 4 vCPUs (Intel Xeon).", "The learned potential PET-OMat, screening and relaxations of candidate slabs, 3 runs (at most 112 atoms): from 67 s (1 face) to 4.6 min (15 faces) on 16 vCPUs, summing to 7.1 min.", "r²SCAN+rVV10 relaxation in a fixed cell, 6 runs (cell with vacuum): from 51 s (11 atoms, 81 k-points, 4 steps) to 93 min (66 atoms, 10 k-points, 8 steps) on 16 vCPUs (AMD EPYC), summing to 3.1 h.", "r²SCAN+rVV10 single point, 9 runs: from 20 s (11 atoms, 169 k-points, cell with vacuum) to 10 min (22 atoms, 399 k-points) on 16 vCPUs (AMD EPYC), summing to 32 min.", "r²SCAN+rVV10 single point (66 atoms, 21 k-points, cell with vacuum): 15 min on 32 vCPUs (AMD EPYC).", "r²SCAN+rVV10 single point with band energies (11 atoms, 169 k-points, bands at 16 k-points, cell with vacuum): 19 s on 16 vCPUs (AMD EPYC).", "Together these used 69 vCPU-hours.", "These runs were for 6 cuts of its faces together."]}}